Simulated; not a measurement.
{"formula": "Na2YGaCl6", "space_group": "R3", "property": "effective masses", "method": {"name": "r²SCAN+rVV10 without spin–orbit coupling or phonons, as the bare bands' conductivity masses, averaged over each edge's carriers at 300 K", "program": "The DFT code and BoltzTraP2 26.3.1", "known_error": "We have no test on bands as narrow as its holes', whose masses depend strongly on the functional, and whose real carriers often hop as small polarons, while in our tests the electrons' masses of 12 semiconductors were 8% off HSE06's."}, "notes": ["A carrier's mass is the harmonic mean over directions.", "The distance to the next band is the least at one k-point, among the states within 0.1 eV of the edge.", "Coordinates of k are in the reciprocal axes of the conventional cell.", "The remaining notes are on the crystal's structure and ground state.", "The gap of a halide in r²SCAN+rVV10 is typically 25 to 35% too narrow, by our tests."], "structure": {"cell": {"a": 6.984, "c": 18.96}, "sites": [["Na", "3a", 0, 0, 0], ["Na", "3a", 0, 0, 0.4865], ["Y", "3a", 0, 0, 0.6825], ["Ga", "3a", 0, 0, 0.1988], ["Cl", "9b", 0.0026, 0.3503, 0.4198], ["Cl", "9b", 0.0299, 0.7231, 0.5926]], "relaxed_in": "r²SCAN+rVV10", "starting_structure": "a calculated one from the Alexandria database"}, "values": {"electron_mass_mₑ": 2.8, "electron_masses_by_direction_mₑ": {"in the ab plane": 2.6, "along c": 3.3}, "electron_density_of_states_mass_mₑ": 8.1, "effective_density_of_conduction_states_at_300_K_per_cm3": 5.8e+20, "conduction_bottom_at": "near k = (0.57, −0.17, 0.21)", "distance_to_the_next_conduction_band_eV": 0.04, "hole_mass_mₑ": 3.7, "hole_masses_by_direction_mₑ": {"in the ab plane": 3.2, "along c": 5.4}, "hole_density_of_states_mass_mₑ": 3.7, "effective_density_of_valence_states_at_300_K_per_cm3": 1.8e+20, "valence_top_at": "zone-boundary point k = (0, 0, 1.5)", "distance_to_the_next_valence_band_eV": 1.45}, "ground_state": {"method": "r²SCAN+rVV10", "program": "dft", "energy_above_hull_meV_per_atom": 65, "magnetic_order": "none"}, "run_times": {"this_property": ["r²SCAN+rVV10 single point with band energies, 2 runs (10 atoms, 50 k-points): 8 s (bands at 1 k-point) and 18 s (bands at 40 k-points) on 4 vCPUs (Intel Xeon).", "r²SCAN+rVV10 single point with band energies, 4 runs (10 atoms, 50 k-points): from 13 s (bands at 281 k-points) to 27 s (bands at 320 k-points) on 16 vCPUs (Intel Xeon), summing to 91 s.", "BoltzTraP2, band interpolation and Boltzmann transport (10 atoms, 4 bands, 551 irreducible k-points): 7 s on 4 vCPUs (AMD EPYC).", "Together these used 26 vCPU-minutes."]}}